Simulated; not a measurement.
{"material": "Y on 4H-SiC(000-1)", "family": "contacts to silicon carbide", "design": {"semiconductor": "4H-SiC", "face": "(000-1)", "contact": "Y"}, "name": "Y on 4H-SiC(000-1)", "semiconductor": "4H-SiC", "semiconductor_face": "(000-1)", "contact": "Y", "contact_structure": "hcp", "contact_space_group": "P6_3/mmc", "spin": "none, so any magnetic order is left out", "terminating_element": null, "segregated_element": null, "method": "Periodic cells of alternating semiconductor and contact, each with two interfaces and its own orientation of the contact, which takes the strain. The learned potential PET-MAD chose each cell's endings and arrangement. Our DFT code then relaxed all but the semiconductor's middle in r²SCAN (PAW, 480 eV). A barrier joins r²SCAN's Fermi level to the bulk's HSE06 band edges through the electrostatic potential in that middle, with spin–orbit coupling in the valence edge. It is the named face's, and the interface energy is the mean of that face's and the opposite one's. The interface energy is against the bulk semiconductor and the strained contact, whose strain energy is the learned potential's, at the chemical potentials given, which are in the middle of any range that is left free, and against the pure element for any added atoms. That with no reservoir has each cell at the potentials that favour it least, of those that the two crystals allow. A relaxation has settled once its forces are under 0.12 eV/Å and the next step promises under 0.03 eV, or once they are under 0.35 eV/Å and two steps have gained under 0.03 eV.", "check_against_measurements": {"summary": "This method failed its comparison with measurements on such contacts. Against 8 published barriers of cleanly laid or reacted contacts on bare 6H-SiC, it was 0.39 eV off (root mean square), and 0.18 eV too high on average. Seven more, on oxygen-covered 3C-SiC, were 0.71 eV too low. Over all 15, the difference between two contacts was 0.51 eV off, which is worse than the 0.41 eV of predicting none, and had the right sign in only 12 of 23 pairs that differ by 0.2 eV or more. Most compounds, and interface energies, are unchecked. The calculated gaps are 0.11 to 0.14 eV under the measured ones in Hara's thesis (Kyoto University). So these values are this method's, and aren't known to be a real contact's.", "properties": {}}, "notes": ["on this polar face the barrier is rough, as the potential's slope in the semiconductor's middle is followed in a straight line to the face", "every interface is clean and at 0 K; the search lets the outer 3 to 4 Å of each crystal mix, which for a reactive metal can take up most or all of the contact, as that may be only 11 Å thick", "the search is short and can miss the lowest arrangement, and the barriers have no image lowering or band bending", "the k-mesh is shifted to leave out the zone's centre, so states at a band's very edge aren't sampled; a negative barrier means that the Fermi level lies in the band, and its size is rough", "VASP supplied the band edges' small steps from the k-mesh to the true extrema, and the spin–orbit shift", "the search could add or remove outer atoms, so the element that meets the contact needn't be the one that usually ends this face"], "caution": "Some of these results are doubtful; see the notes after them.", "electron_barrier_eV": 2.2, "hole_barrier_eV": 0.94, "hse06_band_gap_eV": 3.14, "interface_energy_J_per_m2": 0.15, "interface_energy_with_no_reservoir_J_per_m2": 0.58, "values_are": "means over the cells", "cells_without_a_result": 0, "barrier_standard_error_eV": 0.27, "barrier_standard_error_is": "from the 0.27 eV by which such a contact's cells usually scatter", "chemical_potentials_against_the_elements_eV": {"Si": -0.36, "C": -0.36, "Y": 0.0}, "cells": [{"contact_face": "(0001)", "contact_strains_percent": [-3.6, -3.6], "area_angstrom2": 32.8, "formula": "C32Si37Y18", "electron_barrier_eV": 2.2, "hole_barrier_eV": 0.94, "interface_energy_J_per_m2": 0.15, "rough_electron_barrier_at_the_opposite_face_eV": 1.26, "k_mesh": [6, 6, 1], "largest_force_eV_per_angstrom": 0.092, "relaxation_settled": true, "thickest_mixed_layer_angstrom": 2.4, "contact_atoms": 18, "contact_atoms_over_3.6_angstrom_from_the_semiconductors": 9, "structure_from_the_learned_potential": {"lattice_angstrom": [[6.152, 0.0, 0.0], [3.076, 5.327, 0.0], [0.829, 0.119, 40.9]], "species": ["Y", "Y", "Y", "Si", "Si", "Y", "Y", "Y", "Si", "Si", "Si", "Si", "C", "C", "C", "C", "Si", "Si", "Si", "Si", "C", "C", "C", "C", "Si", "Si", "Si", "Si", "C", "C", "C", "C", "Si", "Si", "Si", "Si", "C", "C", "C", "C", "Si", "Si", "Si", "Si", "C", "C", "C", "C", "Si", "Si", "Si", "Si", "C", "C", "C", "C", "Si", "Si", "Si", "Si", "C", "C", "C", "C", "Si", "Si", "Si", "Si", "C", "C", "C", "C", "Si", "Si", "Si", "Y", "Y", "Y", "Y", "Y", "Y", "Y", "Y", "Y", "Y", "Y", "Y"], "cartesian_positions_angstrom": [[6.372, 3.444, -17.429], [3.255, 1.686, -17.271], [3.18, 5.266, -16.065], [4.828, 2.808, -15.04], [6.139, 5.079, -15.036], [1.645, 2.596, -14.151], [4.636, 0.88, -12.739], [4.605, 4.449, -12.671], [1.541, 2.669, -10.469], [3.077, 5.332, -10.36], [4.614, 2.67, -10.365], [3.078, 0.005, -10.364], [6.167, 3.548, -9.762], [4.615, 0.894, -9.772], [3.063, 3.548, -9.759], [1.54, 0.909, -9.762], [6.154, 3.553, -7.871], [3.074, 3.552, -7.87], [1.539, 0.894, -7.871], [4.614, 0.891, -7.864], [4.614, 4.442, -7.263], [6.15, 1.778, -7.254], [3.078, 1.777, -7.253], [7.69, 4.444, -7.254], [3.076, 1.778, -5.352], [4.614, 4.442, -5.357], [6.151, 1.778, -5.352], [7.69, 4.442, -5.353], [4.614, 0.89, -4.723], [6.152, 3.554, -4.725], [1.538, 0.889, -4.725], [3.076, 3.554, -4.725], [4.614, 0.888, -2.832], [6.152, 3.552, -2.832], [1.538, 0.888, -2.832], [3.076, 3.552, -2.832], [0.0, 0.0, -2.209], [7.69, 2.664, -2.209], [6.152, 5.327, -2.209], [4.614, 2.664, -2.209], [0.0, 0.0, -0.315], [7.69, 2.664, -0.315], [6.152, 5.327, -0.315], [4.614, 2.664, -0.315], [4.614, 0.888, 0.315], [6.152, 3.552, 0.315], [1.538, 0.888, 0.315], [3.076, 3.552, 0.315], [4.614, 0.888, 2.203], [6.152, 3.552, 2.203], [1.538, 0.888, 2.203], [3.076, 3.552, 2.203], [3.076, 1.776, 2.826], [4.614, 4.44, 2.826], [6.152, 1.776, 2.826], [7.69, 4.44, 2.826], [3.076, 1.769, 4.721], [4.617, 4.441, 4.721], [6.152, 1.776, 4.733], [7.685, 4.442, 4.721], [4.612, 0.886, 5.361], [6.151, 3.554, 5.357], [1.539, 0.885, 5.36], [3.075, 3.549, 5.34], [3.074, 3.546, 7.216], [6.151, 3.595, 7.26], [1.574, 0.863, 7.264], [4.578, 0.864, 7.266], [4.614, 2.663, 7.837], [0.0, -0.007, 7.838], [7.686, 2.661, 7.837], [3.076, -0.001, 7.931], [3.091, 5.264, 9.706], [4.623, 2.706, 9.705], [7.679, 2.682, 9.705], [3.088, 0.02, 10.441], [6.155, 1.758, 11.914], [3.078, 3.53, 11.937], [2.077, 1.711, 14.8], [5.154, 3.588, 14.805], [8.138, 5.319, 14.801], [6.146, 5.312, 17.714], [6.15, 1.757, 17.707], [3.072, 3.535, 17.702], [2.054, 1.726, 20.66], [5.098, 3.551, 20.647], [8.238, 5.333, 20.66]]}, "structure_relaxed_in_r2scan": {"lattice_angstrom": [[6.152, 0.0, 0.0], [3.076, 5.327, 0.0], [0.756, 0.285, 40.628]], "species": ["Y", "Y", "Y", "Si", "Si", "Y", "Y", "Y", "Si", "Si", "Si", "Si", "C", "C", "C", "C", "Si", "Si", "Si", "Si", "C", "C", "C", "C", "Si", "Si", "Si", "Si", "C", "C", "C", "C", "Si", "Si", "Si", "Si", "C", "C", "C", "C", "Si", "Si", "Si", "Si", "C", "C", "C", "C", "Si", "Si", "Si", "Si", "C", "C", "C", "C", "Si", "Si", "Si", "Si", "C", "C", "C", "C", "Si", "Si", "Si", "Si", "C", "C", "C", "C", "Si", "Si", "Si", "Y", "Y", "Y", "Y", "Y", "Y", "Y", "Y", "Y", "Y", "Y", "Y"], "cartesian_positions_angstrom": [[6.41, 3.417, -17.358], [3.326, 1.636, -17.154], [3.256, 5.223, -16.198], [4.897, 2.798, -14.951], [6.181, 5.021, -14.945], [1.727, 2.559, -14.049], [4.709, 0.834, -12.702], [4.715, 4.385, -12.522], [1.527, 2.669, -10.54], [3.097, 5.313, -10.347], [4.604, 2.632, -10.339], [3.098, 0.022, -10.338], [6.151, 3.551, -9.77], [4.64, 0.872, -9.742], [3.062, 3.53, -9.756], [1.548, 0.909, -9.757], [6.146, 3.555, -7.875], [3.07, 3.548, -7.869], [1.539, 0.894, -7.869], [4.62, 0.885, -7.841], [4.609, 4.442, -7.254], [6.154, 1.781, -7.248], [3.079, 1.774, -7.246], [7.686, 4.436, -7.247], [3.076, 1.775, -5.347], [4.612, 4.44, -5.355], [6.152, 1.778, -5.348], [7.688, 4.437, -5.348], [4.615, 0.886, -4.725], [6.149, 3.552, -4.724], [1.538, 0.887, -4.725], [3.076, 3.551, -4.725], [4.614, 0.888, -2.832], [6.152, 3.552, -2.832], [1.538, 0.888, -2.832], [3.076, 3.552, -2.832], [0.0, 0.0, -2.209], [7.69, 2.664, -2.209], [6.152, 5.327, -2.209], [4.614, 2.664, -2.209], [0.0, 0.0, -0.315], [7.69, 2.664, -0.315], [6.152, 5.327, -0.315], [4.614, 2.664, -0.315], [4.614, 0.888, 0.315], [6.152, 3.552, 0.315], [1.538, 0.888, 0.315], [3.076, 3.552, 0.315], [4.614, 0.888, 2.203], [6.152, 3.552, 2.203], [1.538, 0.888, 2.203], [3.076, 3.552, 2.203], [3.076, 1.776, 2.826], [4.614, 4.44, 2.826], [6.152, 1.776, 2.826], [7.69, 4.44, 2.826], [3.075, 1.771, 4.72], [4.619, 4.442, 4.721], [6.151, 1.777, 4.733], [7.685, 4.442, 4.72], [4.612, 0.887, 5.353], [6.152, 3.554, 5.354], [1.539, 0.887, 5.353], [3.076, 3.552, 5.331], [3.077, 3.553, 7.205], [6.152, 3.595, 7.256], [1.574, 0.867, 7.257], [4.576, 0.868, 7.257], [4.612, 2.667, 7.824], [-0.001, -0.002, 7.825], [7.693, 2.666, 7.826], [3.075, 0.0, 7.931], [3.069, 5.28, 9.685], [4.583, 2.69, 9.684], [7.727, 2.689, 9.684], [3.074, 0.002, 10.458], [6.158, 1.777, 11.849], [3.07, 3.545, 11.883], [2.073, 1.705, 14.751], [5.16, 3.584, 14.779], [8.136, 5.319, 14.761], [6.152, 5.334, 17.65], [6.161, 1.746, 17.646], [3.06, 3.538, 17.647], [2.015, 1.672, 20.625], [5.095, 3.511, 20.465], [8.26, 5.325, 20.573]]}}], "notes_on_the_results": {"notes": ["in its cell the two crystals have mixed, so the interface isn't abrupt: the barrier there is that of the mixed layer found, and not of the contact's own crystal and face, and the interface energy includes the heat of that reaction, as far as this thin cell and short search let it go", "the search could add or remove atoms at the chemical potentials given, as if from a reservoir, and the interface energy includes what that gained; had the two crystals been their only source, with pure elements left over, the same cells would give 0.58 J/m², or less if those elements reacted in turn"]}, "run_times": ["structure search with the learned potential PET-MAD (87 atoms): 419 s on 16 vCPUs (AMD EPYC).", "r²SCAN relaxation in our DFT code (87 atoms): 150 s on 16 vCPUs (AMD EPYC).", "r²SCAN single point in our DFT code (87 atoms): 198 s on 16 vCPUs (AMD EPYC)."]}